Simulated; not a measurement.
{"formula": "AgGaS2", "space_group": "I-42d", "property": "point defect", "of": {"defect": "N on S's site"}, "method": {"name": "HSE06 supercell at one k-point, with the atoms relaxed from where r²SCAN left them after a search in PBEsol, and corrected for its size, with r²SCAN's changes of energy in a larger supercell of 96 atoms", "program": "VASP 6.6.1, with our DFT code for the band gap and the permittivities, and pydefect 0.10.1 for the correction", "known_error": "Only two deep acceptors' levels were checked, which were 0.06 and 0.13 eV deeper than measured; those tests had no larger supercell and no relaxation in the hybrid."}, "notes": ["Only the nearest neighbours are listed, so longer bonds may be left out.", "The remaining notes are on the crystal's structure and ground state.", "r²SCAN puts Cu's and Ag's filled d levels too high, so such a compound's gap is typically 0.6 to 1.1 eV too narrow, and can close."], "caution": "Some of these results are doubtful; see the notes after them.", "values": {"host_band_gap_eV": 2.28, "stable_charges": [0, -1], "transition_levels": [{"charges": "0/-1", "above_valence_band_eV": 0.61, "below_conduction_band_eV": 1.66}], "capture_of_a_carrier": {"charge_before": 0, "captures": "electron", "zero_phonon_line_eV": 1.66, "relaxation_energy_eV": 0.31, "mean_phonon_energy_meV": 37, "huang_rhys_factor": 8.3, "classical_barrier_to_nonradiative_capture_eV": 1.49, "emission_peak_if_radiative_eV": 1.36, "emission_width_at_300_K_eV": 0.32}}, "structure": {"cell": {"a": 5.756, "c": 10.392}, "sites": [["Ag", "4a", 0, 0, 0], ["Ga", "4b", 0, 0, 0.5], ["S", "8d", 0.2893, 0.25, 0.125]], "relaxed_in": "r²SCAN", "starting_structure": "a calculated one from the Materials Project"}, "ground_state": {"method": "r²SCAN", "program": "our DFT code", "energy_above_hull_meV_per_atom": 0, "magnetic_order": "none"}, "notes_on_the_results": {"notes": ["Charges from +3 to −1 were calculated, in a supercell of 48 atoms whose images lie 10.5 Å apart. There, at one mean-value k-point, away from Γ, VASP relaxed 68 defect structures with PBEsol, and then, with r²SCAN, the best at each charge that the defect held. A relaxation stops, often at its first step in the second functional, once it is predicted to gain under 4 meV more in the first or 8 meV in the second, and that gain is counted. One that runs out of steps may have up to 50 meV left. The size correction (after Kumagai and Oba) uses a static permittivity of 9.0 to 9.1 by axis. Each of two sites of S had its own search through the charges. The numbers here are for the site S, on which the defect costs least in r²SCAN, to within 0.05 eV, at a charge of 0.", "VASP then relaxed the perfect cell and six of the defect's structures in HSE06, on the same lattice. The perfect cell's atoms moved by up to 0.01 Å, which gained 0.01 eV, and the defect's structures were given the same moves beforehand. The valence-band top is the perfect cell's highest level, moved by r²SCAN's step from its k-point to the true top. The gap of 2.28 eV is HSE06's by our DFT code on r²SCAN's structure, plus the 0.03 eV by which relaxing widened it at the cell's k-point.", "With r²SCAN, VASP also relaxed the states that are stable or nearly so in a larger supercell, of 96 atoms whose images lie 13.2 Å apart, and corrected them likewise. That changed their energies by −0.03 eV at 0 and −0.01 eV at −1. HSE06 wasn't run in that cell, and its energies at those charges are given the same changes.", "As the Fermi level rises through the gap, the defect's charge goes from 0 to −1. (0/−1) lies 0.61 eV above the valence-band top and 1.66 eV below the conduction-band bottom. No positive state was found to be stable in the gap (though the crossing (+1/0) lies only 0.06 eV inside the valence band).", "Counting from the valence-band top, the study from r²SCAN's energies, in HSE06's gap of 2.25 eV on r²SCAN's structure, has (0/−1) at 0.75 eV.", "At a charge of −1, it has 2 Ga at 1.86 Å and 2 Ag at 2.25 Å, where S had 2 Ga at 2.28 Å and 2 Ag at 2.56 Å. At a charge of 0, with one unpaired electron and 52% of the atoms' spin on one N, it has 2 Ga at 1.93 Å and 2 Ag at 2.26 Å, where S had 2 Ga at 2.28 Å and 2 Ag at 2.56 Å, and lies 0.3 Å off the site.", "At a charge of +1 it can rearrange, but the best such structure that was found misses being stable by 0.06 eV where it comes nearest: it has 1 S at 1.80 Å, 2 Ga at 1.94 to 2.00 Å and 1 Ag at 2.41 Å, where S had 2 Ga at 2.28 Å and 2 Ag at 2.56 Å (of which 1 Ag is now 4.18 Å away), and lies 1.1 Å off the site, and one S atom has moved 1.0 Å towards the defect's site.", "The defect's own relaxation in HSE06 gained 0.09 eV at +3, 0.08 eV at +2, 0.01 eV at +1, 0.02 eV at 0 and 0.01 eV at −1.", "At a charge of 0 the defect can capture an electron from the conduction-band bottom, which frees 1.66 eV. The atoms then move, by 3.0 amu^½ Å in mass-weighted distance, and give 0.31 eV to phonons, so the emission peaks at 1.36 eV. Of that relaxation, 0.10 eV is the correction for the cell's size, mostly for the ions' polarisation beyond it. The motion and its forces are only those within the cell. By the forces that set off that motion, the phonons' mean energy is 37 meV, and so the Huang–Rhys factor is 8.3. That makes the band 0.25 eV wide at half its height in the cold, and 0.32 eV at 300 K. The two states' parabolas cross 1.5 eV up, which is the classical barrier to capture without light. Any error in HSE06's gap passes into these energies. Stiff modes rule the phonons' mean energy, so the Huang–Rhys factor is a lower bound. In our one test, HSE06 put the emission of C in GaN 0.6 eV too low.", "At a charge of +3, +1 and 0 at least one starting structure didn't settle, or rearranged the whole cell, and is left out.", "The levels on the other site are only for information, and are from r²SCAN's energies in the first supercell, counted from HSE06's valence-band top. On S it costs as much in mid-gap, and has (0/−1) at 0.74 eV.", "The remaining notes are on the crystal's structure and ground state.", "The crystal's relaxation began in space group Cc with 8 atoms in the primitive cell, and ended within 0.03 Å of the higher symmetry of space group I-42d."]}, "run_times": {"this_property": ["Our DFT code, r²SCAN single point, 2 runs (8 atoms): 5 s (60 k-points) and 11 s (245 k-points) on 4 vCPUs (AMD EPYC).", "Our DFT code, HSE06 single point with band energies (8 atoms, 60 k-points, bands at 5 k-points): 75 s on 16 vCPUs (AMD EPYC).", "Our DFT code, r²SCAN single point with band energies (8 atoms, 5×5×5 k-mesh, bands at 4 k-points): 12 s on 4 vCPUs (AMD EPYC).", "Our DFT code, r²SCAN DFPT Γ-point phonons, permittivity and Born charges with their ground state (8 atoms, 100 k-points, further k-points of its own for the field's response): 51 s on 16 vCPUs (AMD EPYC).", "pydefect, finite-size charge corrections, 84 runs: 2 to 4 s each on 4 vCPUs, summing to 3.3 min.", "Its runs, timed or not, include those on the perfect crystal, and the semilocal search for the defect's structures."]}}